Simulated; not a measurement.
{"formula": "Sr3MoO6", "space_group": "C2/m", "property": "Seebeck coefficient against doping and temperature", "of": {"carriers": "holes"}, "method": {"name": "Boltzmann equation at a constant relaxation time, on HSE06's bands with spin–orbit coupling, as our own script fitted them to its levels and r²SCAN's", "program": "The DFT code and BoltzTraP2 26.3.1", "known_error": "In our only tests with gaps over 1 eV in r²SCAN, on three oxides and TiCoSb, whose gaps reach 2.2 eV, it fell short of all 14 measured coefficients, typically by a third."}, "notes": ["BoltzTraP2 interpolated the bands from 183 k-points that symmetry leaves distinct, and misses further points near the edges by about 2 meV.", "Each mass is that of one parabolic band with as many holes and the same conductivity or Seebeck coefficient.", "The values without an axis are for grains of all orientations side by side. In so low a symmetry the axes are the conductivity's principal ones, which are found anew at each doping and temperature.", "While one sign of carrier conducts, the coefficient depends on how the relaxation time changes with energy, and not on its length. The second set of values has scattering in proportion to the density of states, which in doped crystals missed measurements by more, nearly always falling short, and sometimes had the wrong sign.", "Doping only moves the Fermi level in the static crystal's bands, which is crude at 10²¹ per cm³. Phonon drag and polarons are left out, and whether the crystal can be so doped or so heated isn't calculated.", "The remaining notes are on the crystal's structure and ground state.", "The gap in r²SCAN is typically 20 to 30% too narrow, by our tests."], "caution": "Some of these results are doubtful; see the notes after them.", "values": {"net_doping_per_cm3": [1e+18, 1e+19, 1e+20, 1e+21], "seebeck_coefficient_microvolt_per_K": {"300 K": [646, 449, 263, 139], "600 K": [800, 601, 406, 225], "900 K": [861, 663, 465, 272]}, "seebeck_coefficient_with_scattering_by_density_of_states_microvolt_per_K": {"300 K": [556, 359, 169, 11], "600 K": [680, 482, 286, 106], "900 K": [760, 561, 364, 176]}, "seebeck_coefficient_by_axis_microvolt_per_K": {"best conducting": {"300 K": [651, 454, 269, 143], "600 K": [800, 602, 406, 223], "900 K": [856, 658, 460, 266]}, "second": {"300 K": [637, 439, 250, 122], "600 K": [790, 592, 396, 220], "900 K": [859, 661, 463, 272]}, "third": {"300 K": [651, 454, 269, 150], "600 K": [810, 611, 416, 234], "900 K": [872, 674, 476, 283]}}, "conductivity_over_relaxation_time_1e18_per_ohm_m_s": {"300 K": [0.01, 0.099, 0.96, 7.5], "600 K": [0.006, 0.06, 0.59, 5.3], "900 K": [0.0043, 0.043, 0.43, 4.1]}, "conductivity_over_relaxation_time_by_axis_1e18_per_ohm_m_s": {"best conducting": {"300 K": [0.013, 0.13, 1.2, 10], "600 K": [0.0079, 0.079, 0.78, 7.0], "900 K": [0.0056, 0.056, 0.56, 5.2]}, "second": {"300 K": [0.0098, 0.098, 0.94, 6.5], "600 K": [0.0054, 0.054, 0.52, 4.5], "900 K": [0.0038, 0.038, 0.37, 3.5]}, "third": {"300 K": [0.0075, 0.075, 0.73, 6.0], "600 K": [0.0049, 0.049, 0.48, 4.4], "900 K": [0.0037, 0.037, 0.37, 3.5]}}, "fermi_level_below_the_valence_band_top_eV": {"300 K": [-0.12, -0.06, 0.0, 0.09], "600 K": [-0.34, -0.22, -0.1, 0.03], "900 K": [-0.58, -0.4, -0.22, -0.04]}, "conductivity_mass_in_electron_masses": {"300 K": [2.8, 2.8, 2.9, 3.7], "600 K": [4.7, 4.7, 4.7, 5.3], "900 K": [6.5, 6.5, 6.5, 6.9]}, "seebeck_mass_in_electron_masses": {"300 K": [3.3, 3.3, 3.5, 5.5], "600 K": [5.3, 5.4, 5.4, 5.9], "900 K": [5.7, 5.8, 5.8, 5.8]}, "highest_power_factor_over_relaxation_time_1e10_W_per_m_K2_s": {"300 K": 14, "600 K": 27, "900 K": 30}, "doping_at_that_power_factor_per_cm3": {"300 K": 1e+21, "600 K": 1e+21, "900 K": 1e+21}, "seebeck_coefficient_at_that_power_factor_microvolt_per_K": {"300 K": 139, "600 K": 225, "900 K": 272}, "gap_of_these_bands_eV": 3.59}, "structure": {"cell": {"a": 10.072, "b": 5.887, "c": 5.981, "beta": 123.44}, "sites": [["Sr", "2a", 0, 0, 0], ["Sr", "4i", 0.2442, 0, 0.7227], ["Mo", "2d", 0, 0.5, 0.5], ["O", "4i", 0.2882, 0, 0.1796], ["O", "8j", 0.064, 0.271, 0.3481]], "relaxed_in": "r²SCAN", "starting_structure": "a calculated one from the Alexandria database"}, "ground_state": {"method": "r²SCAN", "program": "dft", "energy_above_hull_meV_per_atom": 32, "magnetic_order": "none"}, "notes_on_the_results": {"notes": ["The bands are r²SCAN's, corrected by a fit to HSE06's own levels at 58 k-points. Near the edges the fit misses a point that is left out of it by about 4 meV, on average.", "The bands have a gap of 3.59 eV, against a gap of 2.58 eV in r²SCAN with spin–orbit coupling.", "Within 0.3 eV of their top, the valence bands have maxima at the zone-boundary point k = (0, 0, 0.5) (one valley), at the zone-boundary point k = (0.5, 0.5, 0) (2 valleys, 0.10 eV lower), at a point near k = (0.36, 0, −0.54) (2 valleys, 0.18 eV lower) and at the zone-boundary point k = (1, 0, −0.5) (one valley, 0.18 eV lower). Here k is in the reciprocal axes of the conventional cell. Valleys with a barrier of under 15 meV between them count as one.", "The highest power factor is sought among the dopings of 10¹⁷ to 10²¹ per cm³ that give the coefficient the carriers' own sign, and leave the Fermi level within 0.5 eV of the gap. At 300, 600 and 900 K it is still rising at one of those limits.", "The remaining notes are on the crystal's structure and ground state.", "The crystal lies 32 meV per atom above another structure of this formula, one built by analogy with a form of Sr₃WO₆, in space group P1."]}, "run_times": {"this_property": ["r²SCAN+SOC single point with band energies, 4 runs (10 atoms, 4×4×4 k-mesh): from 7 s (bands at 12 k-points) to 20 s (bands at 123 k-points) on 16 vCPUs (AMD EPYC), summing to 50 s.", "Gaussian-process model of a hybrid's correction to the bands, 3 runs: 1 to 3 s each on 4 vCPUs (AMD EPYC), summing to 6 s.", "HSE06+SOC single point with band energies, 2 runs (10 atoms, 3×3×3 k-mesh, light settings): 47 s (bands at 28 k-points) and 53 s (bands at 20 k-points) on 16 vCPUs (AMD EPYC).", "BoltzTraP2, band interpolation and Boltzmann transport (10 atoms, 12 bands, 183 irreducible k-points): 8 s on 4 vCPUs (AMD EPYC).", "BoltzTraP2, band interpolation and search for valleys (10 atoms, 12 bands, 183 irreducible k-points): 3 s on 4 vCPUs (AMD EPYC).", "Together these used 41 vCPU-minutes."]}}